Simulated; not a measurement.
{"formula": "Rh2Sn3", "space_group": "P6_3/mmc", "property": "optical response and colour of a metal", "method": {"name": "r²SCAN", "program": "dft", "known_error": "In our tests on 21 metals, its reflectance near 633 nm missed the measured one by 4 percentage points in the median, but by 19 to 28 in copper, TiN and AuAl₂, and in an earlier test by 38 in VN."}, "notes": ["The spectrum is that of independent particles, without local fields or spin–orbit coupling. The free electrons' damping isn't calculated, but taken as 0.1 eV. The transitions between bands are smeared by 0.1 eV, and their lifetimes, which would smooth peaks and dips, are left out.", "A reflectance is a flat surface's at normal incidence, and the colour is that of its mirror reflection in daylight. They and ε are means over polarisations. The film is free-standing and has that mean ε, and the sunlight is AM1.5G. The sphere is far smaller than the wavelength, and a value for a range is a mean over photon energy. The dip is the lowest clear local minimum from 390 to 750 nm, and its place is only rough.", "The lowest plasmon is taken as the first energy at which ε₁ rises through zero with an ε₂ under 2, or under 5 if that zero is sharp. The strongest peak of energy loss can lie far higher. Over 8 eV ε₁ often grazes zero, so the plasmon can be many eV wide, and another zero could have counted. Its energy hasn't been tested against measurement."], "structure": {"cell": {"a": 4.186, "c": 13.456}, "sites": [["Rh", "4f", "1/3", "2/3", 0.1457], ["Sn", "2b", 0, 0, 0.25], ["Sn", "4f", "1/3", "2/3", 0.5665]], "relaxed_in": "r²SCAN", "starting_structure": "a calculated one from the Alexandria database"}, "values": {"unscreened_plasma_energy_of_free_electrons_eV": 5.33, "least_unscreened_plasma_energy_over_polarisations_eV": 3.87, "polarisation_of_plasmon_and_onset": "across c", "lowest_plasmon_eV": 14.92, "interband_onset_eV": null, "reflectance_percent": {"450 nm": 53, "550 nm": 49, "633 nm": 46, "650 nm": 46}, "permittivity_at_633_nm": {"ε1": 2.2, "ε2": 14}, "dip_in_reflectance": {"wavelength_nm": 620, "reflectance_percent": 46}, "interband_ε2": {"0.5 eV": 36, "0.75 eV": 35, "1 eV": 37, "1.25 eV": 19, "1.5 eV": 14, "2 eV": 14, "3 eV": 15, "5 eV": 9.3}, "colour_CIELAB": {"L*": 75, "a*": -1, "b*": -5, "C*": 5}, "sunlight_absorbed_by_an_opaque_piece_percent": 42, "daylight_through_a_10_nm_film_percent": 28, "width_of_hyperbolic_range_eV": 0.0, "absorption_of_a_small_sphere_in_water_um2_per_um3": {"400 to 700 nm": 14, "700 to 1350 nm": 6.9}, "mean_interband_ε2_from_800_to_2500_nm": 28}, "ground_state": {"method": "r²SCAN", "program": "dft", "energy_above_hull_meV_per_atom": 44, "magnetic_order": "none"}, "notes_on_the_results": {"notes": ["The free electrons' plasma energy is 5.33 eV (5.9 across c and 3.9 along c). The plasmon is given for light polarised across c, where the crystal conducts best. That polarisation's ε₁ first rises through zero at 2.03 eV, but with an ε₂ of 17 that is too damped to count as a plasmon. The lowest zero that is sharp, or has little loss, is the plasmon at 14.92 eV.", "Up to 8 eV, the mean ε₂ of the transitions between bands has local peaks of 48 at 0.9 eV and 17 at 2.5 eV. For light polarised across c, the ε₂ of the transitions between bands is already over 1 at 0.3 eV, the lowest energy that is looked at, so no onset is given. A clear window, in which it stays under 1 just above the plasmon, is looked for only where the plasmon lies under 5 eV.", "At 633 nm, by axis, ε is −0.63 + 16i across c and 7.9 + 9.7i along c. Depending on the polarisation, it reflects 51% across c and 36% along c, a contrast of 15 points.", "The absorption of a small sphere of it in water has no strong, clear peak between 0.5 and 5 eV, but rises to 60 μm² per μm³ by 5 eV. The sphere's plasmon needs ε₁ near −3.5 and a small ε₂.", "From 2.18 eV to 3.49 eV, ε₁ is negative for one polarisation and positive for another, and that is the widest of several such stretches. But to count as hyperbolic it has to be larger in size than ε₂ in both, and no such range is 0.05 eV wide. Within that stretch it comes nearest at 2.89 eV, where ε is −4.2 + 14i across c and 6.9 + 22i along c."]}, "run_times": {"this_property": ["r²SCAN single point with independent-particle optics (10 atoms, 484 k-points, 158 bands, k·p interpolation between the k-points): 2.1 min on 4 vCPUs (AMD EPYC)."]}}